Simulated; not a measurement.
{"series": "Ions by the loss of Br from MBr3(NHMe2), in the gas", "what_changes": "the central atom, M", "about": "These values are gathered from the members' own records, and the series may have further members that aren't given here. A pair of members is compared in the methods that have both. The methods disagree on it if two put it in opposite orders, each by more than any stated margin, and it's otherwise too close to tell if one is within that margin. Signs are counted likewise. A percentage is null where the mean size is within the margin. Agreement between methods doesn't show that they're right.", "quantities": [{"quantity": "the threshold at 0 K of dissociative attachment, with the electron on what is lost, in eV"}, {"quantity": "the threshold at 0 K of dissociative ionisation, in eV", "methods_and_checks": ["A threshold is the least energy that an electron has to bring for the parts at rest, with no barrier or resonance calculated, and a negative one means that the step gives out energy. Single points in PySCF, in a triple-zeta basis with diffuse functions (quadruple zeta for CCSD(T)), on ωB97X-D3(BJ) structures, with a shared spin–orbit shift and, unless the value is vertical, zero-point energy. A member may never have been made. Each ion has the lowest form that any start reached. Other isomers weren't searched for, and may lie lower. The check that follows covers only the members that are marked as within it. On 16 measured thresholds of dissociative ionisation (of halomethanes, three hydrides and three carbonyls), ωB97M-V is off by a mean of 0.25 eV (2.1%), which passes the limit of 3% that was set beforehand, as do its trends."], "members": [{"member": "e⁻ + BBr3(NHMe2) → BBr2(NHMe2)⁺ + Br + 2 e⁻", "ωB97M-V": 9.38, "PBE0-D3(BJ)": 9.45, "r²SCAN-D4": 9.43, "B2GP-PLYP-D3(BJ)": 9.36, "CCSD(T)": 9.45}, {"member": "e⁻ + AlBr3(NHMe2) → AlBr2(NHMe2)⁺ + Br + 2 e⁻", "ωB97M-V": 10.36, "PBE0-D3(BJ)": 10.41, "r²SCAN-D4": 10.45, "B2GP-PLYP-D3(BJ)": 10.37, "CCSD(T)": 10.42}, {"member": "e⁻ + GaBr3(NHMe2) → GaBr2(NHMe2)⁺ + Br + 2 e⁻", "ωB97M-V": 10.09, "PBE0-D3(BJ)": 10.13, "r²SCAN-D4": 10.19, "B2GP-PLYP-D3(BJ)": 10.13, "CCSD(T)": 10.15}, {"member": "e⁻ + InBr3(NHMe2) → InBr2(NHMe2)⁺ + Br + 2 e⁻", "ωB97M-V": 10.07, "PBE0-D3(BJ)": 10.09, "r²SCAN-D4": 10.16, "B2GP-PLYP-D3(BJ)": 10.1, "CCSD(T)": 10.13}], "agreement": {"margin": 0.05, "all methods": {"on_each_member's_sign": {"agree": 4, "disagree": 0}, "on_each_pair's_order": {"agree": 5, "disagree": 0, "too_close_to_tell": 1}}, "PBE0-D3(BJ) against ωB97M-V": {"on_each_member's_sign": {"agree": 4, "disagree": 0}, "on_each_pair's_order": {"agree": 5, "disagree": 0, "too_close_to_tell": 1}, "mean_difference": 0.045, "mean_absolute_difference_as_percent_of_the_mean_size": 0.5, "mean_absolute_difference_in_changes_between_members_as_percent_of_their_mean_size": 5.4}, "r²SCAN-D4 against ωB97M-V": {"on_each_member's_sign": {"agree": 4, "disagree": 0}, "on_each_pair's_order": {"agree": 5, "disagree": 0, "too_close_to_tell": 1}, "mean_difference": 0.0825, "mean_absolute_difference_in_changes_between_members_as_percent_of_their_mean_size": 5.1}, "B2GP-PLYP-D3(BJ) against ωB97M-V": {"on_each_member's_sign": {"agree": 4, "disagree": 0}, "on_each_pair's_order": {"agree": 5, "disagree": 0, "too_close_to_tell": 1}, "mean_difference": 0.015, "mean_absolute_difference_as_percent_of_the_mean_size": 0.3, "mean_absolute_difference_in_changes_between_members_as_percent_of_their_mean_size": 6.8}, "CCSD(T) against ωB97M-V": {"on_each_member's_sign": {"agree": 4, "disagree": 0}, "on_each_pair's_order": {"agree": 5, "disagree": 0, "too_close_to_tell": 1}, "mean_difference": 0.0625, "mean_absolute_difference_as_percent_of_the_mean_size": 0.6, "mean_absolute_difference_in_changes_between_members_as_percent_of_their_mean_size": 1.0}}}, {"quantity": "the threshold at 0 K of dissociative attachment, with the electron on what remains, in eV"}]}